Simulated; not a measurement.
{"formula": "Ag2SnGeS4", "space_group": "Pmn2_1", "property": "relaxed structure and formation energy", "method": {"name": "r²SCAN", "program": "dft", "known_error": "On compounds other than oxides and halides in our tests, it missed measured formation enthalpies by 0.06 eV per atom and volumes by 1.6% on average. Its competing phases and elements may have used any of our builds. Put on one zero, their energies agreed within 0.13 meV per atom in nine of ten, but about one magnetic run in fifty ended in another state."}, "notes": ["A learned potential took the relaxation's first steps, and DFT finished it. No distortion of lower symmetry was looked for, except any that an order of spins or orbitals brings, so the crystal may be unstable against one.", "The values with spin–orbit coupling rest on a further run, with no atom moved. All the others leave it out.", "The hull is built from a list of measured and predicted phases of these elements, in the same method. Most of those were relaxed by a learned potential and then loosely by DFT, which in a few left the potential's cell as it was.", "In our tests the cohesive energies of 22 transition metals missed by 0.4 eV per atom on average, and a compound carries its elements' errors in proportion.", "A label such as S1 counts that element's sites, in the structure's order.", "Our list of phases has no other structure of this formula, so none was compared.", "r²SCAN puts Cu's and Ag's filled d levels too high, so such a compound's gap is typically 0.6 to 1.1 eV too narrow, and can close."], "structure": {"cell": {"a": 9.177, "b": 6.549, "c": 6.229}, "sites": [["Ag", "4b", 0.2464, 0.2007, 0], ["Sn", "2a", 0, 0.7357, 0.0324], ["Ge", "2a", 0, 0.3385, 0.4964], ["S", "2a", 0, 0.347, 0.1324], ["S", "2a", 0, 0.663, 0.6123], ["S", "4b", 0.2037, 0.1863, 0.5945]], "relaxed_in": "r²SCAN", "before_relaxation": {"source": "a calculated one from the Alexandria database", "space_group": "Pmn2_1", "cell": {"a": 9.189, "b": 6.645, "c": 6.326}, "sites": [["Ag", "4b", 0.2493, 0.1986, 0], ["Sn", "2a", 0, 0.7213, 0.0363], ["Ge", "2a", 0, 0.3324, 0.5001], ["S", "2a", 0, 0.3341, 0.1377], ["S", "2a", 0, 0.6562, 0.6136], ["S", "4b", 0.2061, 0.183, 0.5996]]}}, "values": {"formation_energy_eV_per_atom": -0.336, "energy_above_hull_meV_per_atom": 11, "cohesive_energy_eV_per_atom": 3.42, "band_gap_eV": 1.77, "gap_is_direct": false, "least_direct_gap_eV": 1.96, "density_g_per_cm3": 4.75, "volume_Å3_per_atom": 23.4, "magnetic_order": "none", "formation_energy_with_spin_orbit_eV_per_atom": -0.332, "band_gap_with_spin_orbit_eV": 1.75, "least_direct_gap_with_spin_orbit_eV": 1.87, "dimensions_of_bonding": 3, "is_polar": true, "nearest_neighbours_Å": {"Ge–S": 2.21, "Ag–S": 2.56, "Sn–S": 2.62}, "neighbours": {"Ag": "4 S (1 at 2.56, 2 at 2.59 and 1 at 2.64 Å) [AgS₄ tetrahedron, angles 97 to 125°]", "Sn": "4 S (1 at 2.62, 1 at 2.66 and 2 at 2.79 Å) [SnS₄, with angles of 93, 98, 100 and 153°]", "Ge": "4 S (2 at 2.21, 1 at 2.25 and 1 at 2.27 Å) [GeS₄ tetrahedron, angles 107 to 116°]", "S1": "1 Ge at 2.27 Å, 2 Ag at 2.59 Å and 1 Sn at 2.62 Å", "S2": "1 Ge at 2.25 Å, 2 Ag at 2.59 Å and 1 Sn at 2.66 Å", "S3": "1 Ge at 2.21 Å, 2 Ag at 2.56 and 2.64 Å and 1 Sn at 2.79 Å"}, "shortest_distances_of_other_pairs_Å": {"Ag–Sn": 3.75, "Ag–Ge": 3.81, "Sn–Ge": 3.89}, "lowest_mixture_of_other_formulas": [{"formula": "Ag2GeS3", "space_group": "Cc", "share_of_atoms": 0.75, "formation_energy_eV_per_atom": -0.301, "structure_is_from": "our own calculations"}, {"formula": "SnS", "space_group": "Pnma", "share_of_atoms": 0.25, "formation_energy_eV_per_atom": -0.488, "structure_is_from": "the Materials Project"}], "energy_above_that_mixture_meV_per_atom": 11}, "notes_on_the_results": {"notes": ["Through its 4 S, Ag shares corners with 4 Ag (Ag–S–Ag 103 to 128°), 4 Sn and 4 Ge. Through its 4 S, Sn shares corners with 8 Ag and 4 Ge. Through its 4 S, Ge shares corners with 8 Ag and 4 Sn.", "The formation energy is relative to fcc Ag, grey Sn, diamond Ge and orthorhombic S₈.", "No moments survive from a start with parallel spins.", "The band gap is indirect, from the zone-boundary point k = (0.5, 0.5, 0.5) to a point near k = (0, 0.5, 0.37). The least direct gap lies at a point near k = (0.5, 0.38, 0.28). Here k is in the reciprocal axes of the conventional cell."]}, "run_times": {"relaxation_and_ground_state": ["The learned potential PET-MAD, first guess at the structure, which DFT may not use (16 atoms): 12 s on 4 vCPUs (Intel Xeon).", "r²SCAN single point, 3 runs (16 atoms): from 10 s (24 k-points) to 27 s (96 k-points) on 4 vCPUs (AMD EPYC), summing to 58 s.", "r²SCAN relaxation (16 atoms, 24 k-points, 6 steps): 24 s on 4 vCPUs (AMD EPYC).", "r²SCAN single point with band energies, 2 runs (16 atoms, 24 k-points): 15 s (bands at 43 k-points) and 17 s (bands at 68 k-points) on 16 vCPUs (AMD EPYC).", "r²SCAN single point with band energies (16 atoms, 24 k-points, bands at 20 k-points): 21 s on 4 vCPUs (AMD EPYC).", "r²SCAN+SOC single point with band energies (16 atoms, 24 k-points, bands at 14 k-points): 36 s on 16 vCPUs (AMD EPYC).", "Together these used 26 vCPU-minutes."]}}